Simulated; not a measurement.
{"formula": "Cu4CdZnSn2S8", "space_group": "P-42m", "property": "point defect", "of": {"defect": "Li on Zn's site"}, "method": {"name": "r²SCAN supercell at one k-point, searched from several starting structures in PBEsol, corrected for its size, and set against HSE06's band edges", "program": "VASP 6.6.1, with our DFT code for the band edges and the permittivity, and pydefect 0.10.1 for the correction", "known_error": "Twenty-four acceptors' levels were 0.26 eV from measured ones on average, and mostly too deep; formation energies were 0.5 eV off for Schottky and Frenkel pairs, nearly all in halides, and a like calculation of neutral oxygen vacancies was 0.8 eV off."}, "notes": ["Charges from +1 to −1 were calculated, in a supercell of 64 atoms whose images lie 11.0 Å apart. There, at one mean-value k-point, away from Γ, VASP relaxed eight defect structures with PBEsol, and then, with r²SCAN, the best at each charge that the defect held. A relaxation stops, often at its first step in the second functional, once it is predicted to gain under 4 meV more in the first or 8 meV in the second, and that gain is counted. One that runs out of steps may have up to 50 meV left. The size correction (after Kumagai and Oba) uses a static permittivity of 11.0 to 11.5 by axis, from our DFT code's perturbation theory with r²SCAN. That functional gives this crystal a direct gap of only 0.31 eV, so the permittivity is a rough one, from a coarse k-mesh that avoids the points of high symmetry.", "Only the nearest neighbours are listed, so longer bonds may be left out.", "The remaining notes are on the crystal's structure and ground state.", "r²SCAN puts Cu's and Ag's filled d levels too high, so such a compound's gap is typically 0.6 to 1.1 eV too narrow, and can close."], "values": {"host_band_gap_eV": 1.14, "stable_charges": [0, -1], "transition_levels": [{"charges": "0/-1", "above_valence_band_eV": 0.06, "below_conduction_band_eV": 1.07, "kind": "shallow acceptor"}], "formation_energy_with_fermi_level_at_valence_band_top_eV": {"0": 0.73, "-1": 0.8}, "formation_energy_with_fermi_level_in_mid_gap_eV": 0.23, "growth_for_these_energies": {"favours_the_defect": "most", "chemical_potentials_from_elements_at_0_K_eV": {"Li": -1.93, "Zn": -1.13}, "in_equilibrium_with": ["the phases into which the crystal would decompose, in its place", "solid CdS from the Materials Project", "solid SnS from the Materials Project", "solid ZnS from the Materials Project", "solid Li₂CdSnS₄ from the Materials Project"]}}, "structure": {"cell": {"a": 5.488, "c": 10.894}, "sites": [["Cu", "4m", 0, 0.5, 0.256], ["Cd", "1a", 0, 0, 0], ["Zn", "1b", 0.5, 0.5, 0.5], ["Sn", "1c", 0, 0, 0.5], ["Sn", "1d", 0.5, 0.5, 0], ["S", "4n", 0.2569, 0.2569, 0.142], ["S", "4n", 0.2558, 0.2558, 0.6303]], "relaxed_in": "r²SCAN", "starting_structure": "a calculated one from the Materials Project"}, "ground_state": {"method": "r²SCAN", "program": "our DFT code", "energy_above_hull_meV_per_atom": 10, "magnetic_order": "none"}, "notes_on_the_results": {"notes": ["Aligned by the mean electrostatic potential, HSE06's valence-band top lies 0.68 eV below r²SCAN's, and its conduction-band bottom 0.12 eV above r²SCAN's, whose gap is 0.33 eV with the supercell's settings. These values leave out spin–orbit coupling, which narrows the ground state's gap by 0.02 eV. Unless it is said below, a deep level stays put while those edges move, so its depth changes by that edge's shift.", "The level (0/−1) is shallow: no deeper state of its hole was found by a search that began in PBEsol, and a hydrogen-like model with a calculated band mass of 0.61 free-electron masses binds it by roughly 0.064 eV.", "At a charge of −1, it has 4 S at 2.44 Å, where Zn had 4 S at 2.37 Å.", "These energies put the crystal 10 meV per atom above its competing phases of other formulas, which is within the functional's error, so it is taken as level with them, which narrows the chemical potentials' range or fixes them.", "With the Fermi level less than 0.34 eV below the conduction-band bottom its energy is below zero, so it would form until it had pushed the Fermi level back."]}, "run_times": {"this_property": ["Our DFT code, r²SCAN single point (16 atoms, 36 k-points): 11 s on 4 vCPUs (Intel Xeon).", "Our DFT code, HSE06 single point with band energies (16 atoms, 75 k-points, bands at 4 k-points): 4.2 min on 16 vCPUs (Intel Xeon).", "Our DFT code, r²SCAN single point with band energies (16 atoms, 64 k-points, bands at 4 k-points): 12 s on 4 vCPUs (Intel Xeon).", "Our DFT code, r²SCAN DFPT permittivity and Born charges with their ground state (16 atoms, 32 k-points): 3.0 min on 16 vCPUs (Intel Xeon).", "Our DFT code, r²SCAN DFPT Γ-point phonons with their ground state (16 atoms, 32 k-points): 17 min on 16 vCPUs (Intel Xeon).", "pydefect, finite-size charge corrections, 7 runs: 2 to 3 s each on 4 vCPUs (AMD EPYC), summing to 20 s.", "Its runs, timed or not, include those on the perfect crystal, and any on an element, but not those behind its hull of competing phases."]}}